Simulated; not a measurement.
{"formula": "NaBrO3", "space_group": "P2_13", "property": "relaxed structure and ground state", "method": {"name": "r²SCAN", "program": "dft", "in_general": "The crystal is relaxed with density functional theory in a plane-wave PAW code, using r²SCAN, a meta-GGA functional, with spin. DFT starts from a learned potential's guess (PET-MAD or PET-OMat) where that lies near the starting structure, and from the starting structure too where the guess goes far. A few collinear magnetic orders are tried wherever a moment survives, and the relaxation keeps the starting symmetry unless such an order lowers it. All this is at 0 K, for perfectly ordered crystals, without zero-point energy, spin–orbit coupling, a Hubbard U or long-range dispersion forces."}, "structure": {"cell": {"a": 6.671}, "sites": [["Na", "4a", 0.0773, 0.0773, 0.0773], ["Br", "4a", 0.4038, 0.4038, 0.4038], ["O", "12b", 0.0056, 0.2147, 0.4017]], "relaxed_in": "r²SCAN", "starting_structure": "a measured one from the Crystallography Open Database", "before_relaxation": {"space_group": "P2_13", "cell": {"a": 6.707}, "sites": [["Na", "4a", 0.0775, 0.0775, 0.0775], ["Br", "4a", 0.4067, 0.4067, 0.4067], ["O", "12b", 0.0085, 0.2118, 0.4036]]}}, "values": {"volume_Å3_per_atom": 14.85, "density_g_per_cm3": 3.38, "formation_energy_eV_per_atom": -0.613, "cohesive_energy_eV_per_atom": 2.8, "band_gap_eV": 5.19, "least_direct_gap_eV": 5.19, "magnetic_order": "none"}, "measured": ["Measured at an unlisted temperature: a = 6.707 Å (Abrahams and Bernstein, Acta Crystallographica B 33, 3601, 1977; COD 2106225). The relaxed volume is 1.6% smaller. In the measured cell, the relaxed fractional coordinates put every atom within 0.04 Å of its measured place."], "notes_on_the_results": {"notes": ["Relaxed NaBrO₃: space group P2_13, 20 atoms in the primitive cell, 14.85 Å³ per atom, 3.38 g/cm³", "Neighbours: Na has 6 O (3 at 2.40 and 3 at 2.49 Å) [NaO₆ octahedron, angles 81 to 106°]. Br has 3 O at 1.66 Å [BrO₃ trigonal pyramid]. O has 1 Br at 1.66 Å and 2 Na at 2.40 and 2.49 Å.", "Formation energy: −0.613 eV per atom, from bcc Na (space group Im-3m), solid Br₂ (space group Cmce) and O₂ molecules.", "Magnetism: no moments survive from a start with parallel spins.", "Band gap (r²SCAN): 5.19 eV, direct, at a point near k = (0.4, 0, 0). Here k is in the reciprocal axes of the conventional cell."]}, "run_times": {"this_calculation": ["r²SCAN single point, 2 runs (20 atoms): 7 s (128 k-points) and 15 s (32 k-points, spin-polarised) on 4 vCPUs (AMD EPYC).", "r²SCAN relaxation (20 atoms, 32 k-points, 5 steps): 17 s on 4 vCPUs (AMD EPYC).", "r²SCAN single point with band energies, 3 runs (20 atoms, 32 k-points): from 6 s (bands at 7 k-points) to 18 s (bands at 33 k-points) on 4 vCPUs (AMD EPYC), summing to 34 s.", "Together these used 4.9 vCPU-minutes."]}}